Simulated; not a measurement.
{"formula": "Y3Ir2Pd", "space_group": "Cmmm", "property": "Bader charges", "method": {"name": "r²SCAN, with Bader's analysis of the density", "program": "our DFT code", "known_error": "In our tests on over 100 crystals, our DFT code's and VASP's mean charges of an element differed by 0.01 e in the median, and by about 0.3 e at most, in perchlorates, where our DFT code's match a calculation with all the electrons."}, "notes": ["A Bader charge is not an oxidation state: in a salt it's usually smaller, and in an alloy it also counts how the atoms share the space.", "Our own script averages the atoms' charges, and gives any maximum of the density on a bond between two like atoms of a non-metal or metalloid to those atoms.", "Electrons between the atoms, as in an electride, count as an atom's unless the density has a maximum there.", "The values leave out spin–orbit coupling."], "values": {"mean_charges_e": {"Y": 1.68, "Ir": -1.85, "Pd": -1.33}, "mean_basin_volumes_Å3": {"Y": 14.2, "Ir": 27.5, "Pd": 24.6}}, "structure": {"cell": {"a": 4.926, "b": 14.773, "c": 3.357}, "sites": [["Y", "2a", 0, 0, 0], ["Y", "4i", 0, 0.3296, 0], ["Ir", "4j", 0, 0.1648, 0.5], ["Pd", "2c", 0.5, 0, 0.5]], "relaxed_in": "r²SCAN", "starting_structure": "a calculated one from the Alexandria database"}, "ground_state": {"method": "r²SCAN", "program": "our DFT code", "energy_above_hull_meV_per_atom": 7, "magnetic_order": "none"}, "run_times": {"this_property": ["Our DFT code, r²SCAN single point with Bader charges (6 atoms, 720 k-points): 27 s on 4 vCPUs (Intel Xeon)."]}}